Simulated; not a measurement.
{"formula": "FeTiO3", "space_group": "Cc", "property": "magnetic ordering temperature, exchange couplings and magnons", "method": {"name": "r²SCAN+U (U = 2.5 eV on Fe and 1.4 eV on Ti) fit to collinear orders' energies, with a classical Monte Carlo", "program": "The DFT code and UppASD 6.0.2", "known_error": "On oxides and fluorides with a U it was mostly too low, and came within a quarter of the measured ordering temperature for 7 of 9 in our first test but only 1 of 11 in a second, where it gave 0.1 to 2 times the measured one, and it was far too high for a ferromagnetic iodide."}, "notes": ["The couplings are from the energies of collinear orders, with the relaxed crystal held. 21 runs were made, in cells of up to 20 atoms. The k-meshes have 48 to 96 points.", "The magnons are from linear spin-wave theory without anisotropy.", "The Curie–Weiss temperature is much rougher than an ordering temperature, and can have the wrong sign where couplings compete.", "A coupling's neighbours are the number of such pairs that an atom of its first site has, on average.", "With the same couplings, quantum spins S would have mean-field and Curie–Weiss temperatures (S + 1)/S times as large as these classical ones.", "With a U the couplings and magnons may still be too strong. Classical spins order too low, which can hide that in the temperature.", "The remaining notes are on the crystal's structure and ground state.", "The measured crystal that matches it was made under high pressure, and may be only metastable at normal pressure.", "A real form can lie above another if it is made at high pressure or temperature. DFT can also misrank two forms, as r²SCAN puts rutile above anatase, and hcp Co above bcc.", "In our tests on oxides, the gap in r²SCAN with a U missed measured ones by 0.5 eV on average, and was about as often too wide as too narrow.", "r²SCAN+U can choose the wrong magnetic order, or give one to a crystal that really has none.", "With a U, an order of the d orbitals can distort a crystal far more than it really does."], "caution": "The crystal's structure or ground state is in some doubt; see the notes after the results.", "values": {"neel_temperature_K": 53, "mean_field_temperature_K": 85, "curie_weiss_temperature_K": -95, "model_keeps_the_order": true, "magnon_bandwidth_meV": 12, "fastest_magnon_speed_km_per_s": 4.5, "slowest_magnon_speed_km_per_s": 1.8, "mean_spins_with_what_they_induce_μB": {"Fe": 4.0}, "chief_couplings": [{"pair": "Fe–Fe", "distance_Å": 3.72, "neighbours": 2, "spins": "opposed", "J_meV": -5.1}, {"pair": "Fe–Fe", "distance_Å": 3.77, "neighbours": 2, "spins": "opposed", "J_meV": -5.59}, {"pair": "Fe–Fe", "distance_Å": 3.77, "neighbours": 2, "spins": "opposed", "J_meV": -0.76}, {"pair": "Fe–Fe", "distance_Å": 5.12, "neighbours": 2, "spins": "parallel", "J_meV": -0.29}, {"pair": "Fe–Fe", "distance_Å": 5.12, "neighbours": 2, "spins": "parallel", "J_meV": 0.1}, {"pair": "Fe–Fe", "distance_Å": 5.16, "neighbours": 2, "spins": "parallel", "J_meV": -0.22}, {"pair": "Fe–Fe", "distance_Å": 5.44, "neighbours": 2, "spins": "parallel", "J_meV": -0.31}, {"pair": "Fe–Fe", "distance_Å": 5.5, "neighbours": 2, "spins": "parallel", "J_meV": 0.16}, {"pair": "Fe–Fe", "distance_Å": 5.5, "neighbours": 2, "spins": "parallel", "J_meV": -0.04}, {"pair": "Fe–Fe", "distance_Å": 6.31, "neighbours": 2, "spins": "opposed", "J_meV": -0.18}, {"pair": "Fe–Fe", "distance_Å": 7.5, "neighbours": 2, "spins": "parallel", "J_meV": -0.02}]}, "measured": ["The measured magnetic order is antiferromagnetic, with weak ferromagnetism from canting, by magnetic susceptibility and heat capacity, on a polycrystal, at low temperature (Varga et al., arXiv:0905.3332, 2009).", "The measured Néel temperature is about 110 K, by magnetic susceptibility and heat capacity, on a polycrystal (Varga et al., arXiv:0905.3332, 2009).", "A real order can be non-collinear, or repeat over a longer distance than any of the few arrangements that are calculated.", "Measured on FeTiO3 (ilmenite, R-3): Curie-Weiss temperature 17 K.", "Measured on FeTiO3 (ilmenite, R-3): Néel temperature -215 °C.", "Measured on FeTiO3 (ilmenite, R-3): Néel temperature 55 K.", "Measured on FeTiO3 (ilmenite, R-3): Néel temperature 57.35 K."], "structure": {"cell": {"a": 8.855, "b": 5.16, "c": 5.444, "beta": 122.16}, "sites": [["Fe", "4a", 0, 0.2461, 0], ["Ti", "4a", 0.2087, 0.2448, 0.6403], ["O", "4a", 0.1236, 0.4367, 0.833], ["O", "4a", 0.2498, 0.0687, 0.3311], ["O", "4a", 0.4432, 0.3692, 0.8179]], "relaxed_in": "r²SCAN+U (U = 2.5 eV on Fe and 1.4 eV on Ti)", "starting_structure": "a measured one from the Crystallography Open Database"}, "ground_state": {"method": "r²SCAN+U", "program": "dft", "energy_above_hull_meV_per_atom": 25, "magnetic_order": "antiferromagnetic"}, "notes_on_the_results": {"notes": ["They are fitted to E = −Σ J e·e over pairs of unit vectors, so a positive J favours parallel spins. There are 11 couplings, out to 7.5 Å, which take in those of longer bonds. The fit has no separate term for 3 bonds within that reach. The fit misses the energies by 0.01 meV per spin, where those energies span 23 meV per spin.", "All of one atom's couplings add up to: Fe +22.0 meV. In such a sum each counts as positive where it favours this order. In the model, parallel spins lie 23 meV per spin above this order, with the structure held.", "In the model this order is stable against every small turn, so no spiral, canting or other order lies lower.", "The remaining notes are on the crystal's structure and ground state.", "The crystal's relaxation began in space group R3c with 10 atoms in the primitive cell, and didn't keep that symmetry.", "The crystal lies 25 meV per atom above another structure of this formula, one from the Materials Project in space group P-1."]}, "run_times": {"this_property": ["r²SCAN+U single point, 7 runs (spin-polarised): from 20 s (10 atoms, 96 k-points) to 47 s (20 atoms, 50 k-points) on 4 vCPUs, summing to 4.5 min.", "r²SCAN+U single point, 14 runs (20 atoms, spin-polarised): from 19 s (50 k-points) to 31 s (64 k-points) on 16 vCPUs (AMD EPYC), summing to 5.8 min.", "UppASD, classical Heisenberg Monte Carlo temperature scan with the model's ground state and spin waves (2 spins and 22 couplings per cell, supercells of some thousands of spins): 16 s on 16 vCPUs (Intel Xeon).", "Together these used 1.9 vCPU-hours."]}}